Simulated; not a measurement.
{"formula": "C13H10BrClN2PdS", "space_group": "P-1", "property": "Bader charges", "method": {"name": "r²SCAN+rVV10, with Bader's analysis of the density", "program": "our DFT code", "known_error": "In our tests on over 100 crystals, our DFT code's and VASP's mean charges of an element differed by 0.01 e in the median, and by about 0.3 e at most, in perchlorates, where our DFT code's match a calculation with all the electrons."}, "notes": ["Sites are numbered by element in the order of the structure's list, and are given only where an element's atoms differ by 0.05 e or more.", "A Bader charge is not an oxidation state: in a salt it's usually smaller, and in an alloy it also counts how the atoms share the space.", "Our own script averages the atoms' charges, and gives any maximum of the density on a bond between two like atoms of a non-metal or metalloid to those atoms."], "caution": "The crystal's structure or ground state is in some doubt; see the notes after the results.", "values": {"mean_charges_e": {"N": -0.58, "H": 0.08, "Pd": 0.53, "C": 0.04, "S": 0.11, "Br": -0.52, "Cl": -0.25}, "charges_of_unlike_sites_e": {"C1": 0.03, "C2": 0.02, "C3": -0.02, "C4": 0.02, "C5": 0.44, "C6": -0.1, "C7": -0.15, "C8": 0.0, "C9": 0.38, "C10": 0.01, "C11": -0.16, "C12": -0.02, "C13": 0.0}, "mean_basin_volumes_Å3": {"N": 11.7, "H": 6.7, "Pd": 21.1, "C": 10.2, "S": 20.2, "Br": 38.0, "Cl": 31.4}}, "structure": {"cell": {"a": 7.195, "b": 8.803, "c": 11.229, "alpha": 106.59, "beta": 92.91, "gamma": 97.86}, "sites": [["N", "2i", 0.2223, 0.0835, 0.0174], ["N", "2i", 0.2641, 0.9423, 0.9807], ["H", "2i", 0.0852, 0.4403, 0.3696], ["H", "2i", 0.0791, 0.4677, 0.8581], ["H", "2i", 0.1384, 0.3616, 0.1445], ["H", "2i", 0.1892, 0.9784, 0.3907], ["H", "2i", 0.2227, 0.381, 0.9478], ["H", "2i", 0.2558, 0.0845, 0.7984], ["H", "2i", 0.2688, 0.3685, 0.7918], ["H", "2i", 0.3205, 0.961, 0.5798], ["H", "2i", 0.3985, 0.6862, 0.5151], ["H", "2i", 0.4296, 0.5383, 0.6718], ["Pd", "2i", 0.2842, 0.8167, 0.1006], ["C", "2i", 0.1181, 0.3224, 0.3236], ["C", "2i", 0.134, 0.2121, 0.3896], ["C", "2i", 0.1456, 0.2776, 0.1981], ["C", "2i", 0.1781, 0.0594, 0.335], ["C", "2i", 0.1899, 0.1253, 0.1413], ["C", "2i", 0.2074, 0.0138, 0.21], ["C", "2i", 0.2199, 0.4423, 0.8761], ["C", "2i", 0.2934, 0.9654, 0.7692], ["C", "2i", 0.3035, 0.8801, 0.8564], ["C", "2i", 0.3276, 0.8947, 0.6473], ["C", "2i", 0.3537, 0.7259, 0.8208], ["C", "2i", 0.3724, 0.74, 0.6111], ["C", "2i", 0.388, 0.6563, 0.698], ["S", "2i", 0.389, 0.6252, 0.9351], ["Br", "2i", 0.3251, 0.6887, 0.2635], ["Cl", "2i", 0.0954, 0.2651, 0.5463]], "relaxed_in": "r²SCAN+rVV10", "starting_structure": "a measured one from the Crystallography Open Database"}, "ground_state": {"method": "r²SCAN+rVV10", "program": "our DFT code", "energy_above_hull_meV_per_atom": 343, "magnetic_order": "none"}, "notes_on_the_results": {"notes": ["The remaining notes are on the crystal's structure and ground state.", "In our tests on crystals of molecules, so narrow a gap in r²SCAN+rVV10 was typically 25 to 40% narrower than HSE06's."]}, "run_times": {"this_property": ["Our DFT code, r²SCAN+rVV10 single point with Bader charges (58 atoms, 72 k-points): 41 s on 16 vCPUs (AMD EPYC)."]}}